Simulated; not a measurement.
{"material": "amorphous Sb₂₉Ge₁₇Te₅₄", "family": "selector and phase-change alloys", "design": {"base": "Te", "second": "Sb", "second_percent": 29, "third": "Ge", "third_percent": 17, "fourth": null, "fourth_percent": 0}, "nominal_atomic_percent": {"Ge": 17.0, "Sb": 29.0, "Te": 54.0}, "method": "One cell of this glass, which learned potentials quenched from the melt and DFT then relaxed. One cell's values scatter about the glass's. The melts were cooled under a load, which was chosen to bring six trial glasses near their measured densities. So fast a quench leaves more disorder than a real glass has, and the composition may really crystallise or unmix. VASP then calculated the cells in r²SCAN+rVV10 at one k-point, without spin. A cell counts as relaxed if no force is over 0.15 eV/Å. A learned potential proposes how the ions follow a strain or a field, and directions in which it slides are pinned. That can leave one cell's modulus a fifth too high. The moduli are Voigt's averages, an upper bound. Neighbours are counted within 0.4 Å of the sum of their covalent radii but not across four-membered rings, and their means are over the atoms. The mean bond length averages each kind of bond's median. The formation energy is from the elements' crystals and molecules, whose runs had their own cutoff and k-meshes, with no correction. The electrons' responses are plain r²SCAN's. The spectrum is of independent electrons on a finer mesh, with the empty bands raised by HSE06's shift. Tauc's line is fitted where α is 100,000 to 400,000 per cm. The index is at 1550 nm, from that spectrum alone. The index leaves out the defects' absorption, below the Tauc gap or under 0.25 eV in r²SCAN. A nearly gapless cell's index can be a fifth from the others'.", "check_against_measurements": {"summary": "Against measurements on chalcogenide films and glasses, this method's mean error, and its root-mean-square error in a change, were: density 3% low and 4% (32 cases, and 1 with no value); Young's modulus 14% low and 20% (32 cases); index 7% high and 11% (18 cases); dielectric constant κ 4% high and 24% (8 cases, and 2 with no value); Tauc gap 22% low and 29% (27 cases). Over amorphous materials of all sorts, they were 1% high and 2% for 50 bond lengths, and 1% high and 13% for 53 coordination numbers. Between like materials the Tauc gap did no better than predicting no change. There were too few cases to judge dielectric constant κ. No formation energy or thermal conductivity was compared.", "properties": {"density": {"bar": "met", "least_change_taken_as_resolved": "10%"}, "Young's modulus": {"bar": "missed, with an error in a change of 20%, against a bar of 13% and 44% for predicting no change", "least_change_taken_as_resolved": "22%"}, "refractive index": {"bar": "missed, with an error in a change of 11%, against a bar of 3.5% and 22% for predicting no change", "least_change_taken_as_resolved": "13%"}, "mean bond length": {"bar": "missed, with an error in a change of 2.7% among films, against a bar of 2% and 22% for predicting no change", "least_change_taken_as_resolved": "4%"}, "mean coordination number": {"bar": "missed, with an error in a change of 13% (15% among films), against a bar of 10% and 69% for predicting no change", "least_change_taken_as_resolved": "17%"}}, "failed": {"Tauc gap, between like materials": "an error in a change of 29%, against a bar of 9% and 24% for predicting no change"}}, "atoms_in_the_cell": {"Ge": 17, "Sb": 28, "Te": 53}, "density_g_per_cm3": 5.892, "youngs_modulus_gpa": 28.704, "mean_coordination": 2.816, "mean_bond_length_angstrom": 2.85, "formation_energy_ev_per_atom": 0.021, "refractive_index": 5.447, "tauc_gap_ev": 0.4, "bulk_modulus_gpa": 22.13, "shear_modulus_gpa": 11.179, "hse06_gap_between_levels_at_gamma_ev": 0.5, "failures": ["It gave no response to a field. Its gap in r²SCAN is under 0.25 eV, which is too narrow for a finite field."], "structure_from_the_learned_potential": {"cubic_cell_side_angstrom": 14.767, "positions_angstrom": {"Ge": [[14.156, 14.546, 6.37], [2.768, 6.396, 6.619], [11.426, 3.234, 12.851], [12.315, 7.301, 12.925], [11.585, 10.96, 1.936], [8.547, 8.189, 14.246], [3.653, 7.989, 10.24], [5.096, 11.883, 11.001], [14.583, 13.796, 2.629], [7.209, 10.596, 4.046], [14.54, 4.563, 13.907], [3.82, 13.286, 12.781], [2.565, 13.438, 4.987], [4.925, 1.307, 0.097], [9.467, 13.256, 11.829], [7.86, 0.526, 12.115], [6.714, 10.088, 11.356]], "Sb": [[13.438, 5.788, 6.237], [12.057, 7.25, 8.915], [6.971, 14.502, 4.814], [8.259, 3.908, 14.712], [6.412, 3.982, 2.562], [0.467, 10.194, 2.699], [7.677, 6.238, 10.225], [13.488, 10.542, 11.205], [5.572, 9.989, 0.433], [9.606, 12.356, 9.33], [13.776, 8.708, 5.967], [6.015, 12.233, 2.301], [10.664, 14.324, 3.653], [1.769, 1.866, 11.88], [12.682, 3.258, 8.22], [9.215, 3.514, 5.583], [2.292, 13.932, 9.021], [10.384, 14.608, 7.634], [0.763, 6.254, 3.529], [12.564, 3.37, 2.585], [9.308, 9.153, 3.336], [6.146, 11.062, 7.584], [9.152, 7.615, 5.783], [0.885, 6.84, 10.81], [4.539, 8.047, 2.389], [6.529, 4.898, 5.372], [4.487, 3.746, 9.208], [13.317, 14.543, 10.731]], "Te": [[2.002, 8.651, 5.599], [5.691, 9.097, 5.533], [4.599, 5.665, 0.875], [6.724, 13.43, 9.619], [11.843, 13.267, 12.933], [11.529, 4.822, 0.319], [12.288, 1.976, 5.717], [4.207, 1.036, 10.591], [3.678, 10.529, 9.185], [2.41, 0.746, 14.466], [1.078, 5.234, 8.176], [14.749, 8.555, 13.097], [12.653, 12.448, 8.865], [0.472, 1.377, 8.586], [9.455, 12.811, 1.552], [3.04, 4.888, 4.515], [5.509, 7.902, 12.226], [1.075, 12.171, 6.718], [13.993, 11.582, 0.556], [6.338, 13.981, 14.034], [13.186, 5.213, 10.935], [2.309, 4.549, 12.636], [4.687, 13.792, 6.454], [9.603, 1.487, 14.083], [8.406, 11.113, 13.1], [10.958, 5.837, 4.488], [9.062, 2.264, 3.063], [1.177, 0.851, 4.576], [5.773, 3.267, 13.396], [13.746, 1.973, 13.46], [4.775, 1.664, 2.702], [0.552, 3.838, 1.81], [13.024, 8.437, 3.205], [11.069, 8.716, 0.239], [1.814, 8.015, 1.364], [4.912, 2.834, 6.523], [3.175, 11.001, 14.144], [7.177, 3.446, 9.973], [1.078, 12.888, 11.383], [4.958, 6.748, 8.153], [10.916, 1.547, 9.829], [12.908, 12.555, 4.441], [10.968, 9.385, 6.982], [0.023, 9.089, 9.124], [8.492, 12.205, 5.737], [9.208, 5.863, 12.66], [9.868, 5.404, 8.533], [7.725, 7.246, 2.037], [7.88, 1.208, 7.138], [7.916, 9.356, 9.149], [12.484, 0.634, 1.667], [11.021, 8.917, 11.077], [3.092, 12.323, 2.686]]}}, "structure_relaxed_by_dft": {"cubic_cell_side_angstrom": 14.759, "positions_angstrom": {"Ge": [[14.178, 14.531, 6.406], [2.851, 6.364, 6.653], [11.391, 3.304, 12.923], [12.316, 7.326, 12.927], [11.602, 10.919, 1.972], [8.46, 8.158, 14.279], [3.692, 7.902, 10.109], [5.071, 11.802, 11.034], [14.648, 13.762, 2.571], [7.293, 10.709, 4.038], [14.556, 4.638, 13.895], [3.791, 13.243, 12.754], [2.628, 13.498, 5.09], [4.822, 1.163, 0.136], [9.412, 13.315, 11.916], [7.673, 0.68, 12.206], [6.719, 10.018, 11.357]], "Sb": [[13.384, 5.763, 6.063], [12.041, 7.204, 8.888], [6.952, 14.705, 4.796], [8.193, 3.944, 14.688], [6.361, 3.876, 2.464], [0.512, 10.203, 2.652], [7.758, 6.246, 10.244], [13.466, 10.506, 10.992], [5.583, 10.03, 0.478], [9.417, 12.326, 9.43], [13.744, 8.705, 5.845], [6.032, 12.329, 2.308], [10.859, 14.268, 3.658], [1.729, 1.871, 11.888], [12.793, 3.157, 8.286], [9.193, 3.485, 5.659], [2.272, 13.817, 8.994], [10.297, 14.603, 7.897], [0.74, 6.308, 3.569], [12.73, 3.322, 2.633], [9.343, 9.171, 3.342], [6.1, 11.215, 7.528], [9.103, 7.619, 5.781], [0.931, 6.781, 10.715], [4.561, 8.028, 2.437], [6.632, 4.997, 5.16], [4.399, 3.812, 9.194], [13.316, 14.513, 10.723]], "Te": [[2.044, 8.559, 5.531], [5.633, 9.274, 5.444], [4.563, 5.619, 0.938], [6.715, 13.434, 9.678], [11.921, 13.042, 12.792], [11.442, 4.777, 0.529], [12.152, 1.777, 5.872], [4.19, 1.079, 10.563], [3.69, 10.472, 9.13], [2.268, 0.727, 14.49], [1.179, 5.158, 8.228], [14.672, 8.785, 12.942], [12.616, 12.769, 8.525], [0.547, 1.416, 8.574], [9.649, 12.772, 1.497], [2.955, 4.598, 4.719], [5.446, 7.847, 12.182], [1.021, 12.189, 6.793], [13.968, 11.633, 0.564], [6.258, 13.837, 14.024], [13.16, 5.196, 10.956], [2.296, 4.568, 12.589], [4.628, 13.988, 6.671], [9.514, 1.493, 14.144], [8.355, 11.087, 13.118], [10.934, 5.866, 4.419], [8.903, 1.916, 3.253], [1.21, 0.886, 4.579], [5.827, 3.022, 13.318], [13.729, 2.053, 13.466], [4.6, 1.651, 2.715], [0.645, 3.866, 1.791], [13.213, 8.216, 2.953], [10.999, 8.779, 0.207], [1.887, 8.006, 1.284], [4.946, 2.987, 6.375], [3.159, 10.955, 14.145], [7.1, 3.464, 9.979], [0.967, 12.803, 11.358], [5.116, 6.709, 8.062], [10.926, 1.65, 10.006], [13.046, 12.422, 4.405], [10.992, 9.341, 6.966], [0.035, 8.977, 8.898], [8.541, 12.408, 5.699], [9.292, 5.905, 12.668], [9.838, 5.366, 8.438], [7.785, 7.184, 2.095], [7.638, 1.377, 7.215], [7.777, 9.318, 9.046], [12.558, 0.652, 1.595], [10.976, 8.85, 11.033], [3.196, 12.292, 2.816]]}}, "run_times": ["melt and quench on a learned NEP in LAMMPS, and an anneal on PET-MAD-S 1.6, 6 runs (98 to 102 atoms): 837 to 1,395 s each on 4 vCPUs (AMD EPYC).", "r²SCAN+rVV10 relaxation in VASP, 6 runs (98 to 102 atoms): 565 to 3,253 s each on 16 vCPUs (AMD EPYC, Intel Xeon).", "r²SCAN response to a field in VASP, with no result, 3 runs: 112 to 162 s each on 16 vCPUs (AMD EPYC).", "r²SCAN+rVV10 elastic constants in VASP, 6 runs (98 to 102 atoms): 1,382 to 2,054 s each on 16 vCPUs (AMD EPYC, Intel Xeon).", "HSE06 levels in VASP, 4 runs (98 to 102 atoms): 149 to 273 s each on 16 vCPUs (AMD EPYC, Intel Xeon).", "r²SCAN optical spectrum in VASP, 4 runs (98 to 102 atoms): 439 to 691 s each on 16 vCPUs (AMD EPYC, Intel Xeon).", "r²SCAN response to a field in VASP (98 atoms): 8,065 s on 16 vCPUs (AMD EPYC).", "r²SCAN+rVV10 force constants in VASP (98 atoms): 618 s on 16 vCPUs (AMD EPYC)."]}